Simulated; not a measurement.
{"formula": "La3Ce2PuN6", "space_group": "C2/m", "property": "electric field gradients and quadrupole couplings", "method": {"name": "r²SCAN", "program": "dft", "known_error": "In our tests on 74 crystals, none a known magnet or with a U, 83 quadrupole couplings lay typically 10% from the measured ones, but small ones can be far off, and in four salts with nearly degenerate d orbitals Fe's Mössbauer splittings were mostly 1.6 to 3 times too large."}, "notes": ["The gradients are for atoms at rest. Vzz is the tensor's principal value of largest size. A coupling is the size of eQVzz/h, for the isotope's tabulated quadrupole moment Q (Stone, IAEA, INDC(NDS)-0833, 2021). A site's number counts its element's sites in the structure's order.", "Spin–orbit coupling is left out, which can move the gradients at and beside Ce and Pu. In our tests it moved some heavy elements' by next to nothing, and Bi's in Bi₂Se₃ by over half.", "The gradients are those of the magnetic state, whose order, uneven filling of the orbitals or slight distortion can give a site a gradient or an asymmetry that the structure's symmetry forbids. Where it makes a site's atoms differ, the largest is given. An NQR line leaves out the hyperfine field of that order, which would split it.", "The remaining notes are on the crystal's structure and ground state.", "r²SCAN leaves the 4f electron of trivalent Ce at the Fermi level, which can make an insulator a metal. A partly filled 4f shell has several states in r²SCAN, and a calculation can end in one that is up to 0.1 eV per atom above the lowest.", "A partly filled 5f shell has several states in r²SCAN, and a calculation can end in one that is up to 0.1 eV per atom above the lowest, with another gap and another ranking of the magnetic orders. In our tests, r²SCAN's volumes for metals with moments on plutonium ran from 6% too small to 10% too large.", "The ground state's moments on plutonium are the spins alone, without the orbital moments that spin–orbit coupling brings. The real moments on plutonium, and their order, may be quite different, and in many such metals they vanish.", "DFT can miss strong correlation in the 5f bands of plutonium, so the real states at the Fermi level may be quite different.", "r²SCAN can give a metal moments that are too large, or that the real one lacks, and can choose the wrong order."], "caution": "Some of these results are doubtful; see the notes after them.", "structure": {"cell": {"a": 6.293, "b": 10.904, "c": 6.334, "beta": 109.35}, "sites": [["La", "2a", 0, 0, 0], ["La", "4g", 0, 0.3335, 0], ["Ce", "4h", 0, 0.167, 0.5], ["Pu", "2d", 0, 0.5, 0.5], ["N", "4i", 0.2469, 0, 0.7298], ["N", "8j", 0.2397, 0.3349, 0.7271]], "relaxed_in": "r²SCAN", "starting_structure": "a calculated one from the Alexandria database"}, "values": {"sites": {"La1": {"Vzz_1e21_V_per_m2": -7.76, "asymmetry": 0.03, "isotope": "139La", "quadrupole_coupling_size_MHz": 38.7, "highest_NQR_line_MHz": 8.28}, "La2": {"Vzz_1e21_V_per_m2": -7.89, "asymmetry": 0.11, "isotope": "139La", "quadrupole_coupling_size_MHz": 39.3, "highest_NQR_line_MHz": 8.41}, "Ce": {"Vzz_1e21_V_per_m2": null}, "Pu": {"Vzz_1e21_V_per_m2": null}, "N1": {"Vzz_1e21_V_per_m2": 0.31, "asymmetry": 0.13, "Vzz_axis": "at 13° to its shortest bond (to Pu)", "isotope": "14N", "quadrupole_coupling_size_MHz": 0.151, "highest_NQR_line_MHz": 0.118}, "N2": {"Vzz_1e21_V_per_m2": 0.33, "asymmetry": 0.21, "isotope": "14N", "quadrupole_coupling_size_MHz": 0.164, "highest_NQR_line_MHz": 0.131}}}, "ground_state": {"method": "r²SCAN", "program": "dft", "energy_above_hull_meV_per_atom": 12, "magnetic_order": "ferromagnetic", "kind_of_order_is_decided_in_this_method": false}, "notes_on_the_results": {"notes": ["In 10²¹ V/m², Vzz comes out as +6.86 (asymmetry 0.23) at Ce and +11.1 (asymmetry 0.42) at Pu. That isn't given as a value, since the f shell may be partly filled, and this calculation can't be relied on for which of its orbitals are filled.", "By Löwdin's projections, N1's p orbital along the axis of Vzz holds 1.36 electrons, and the two across it 1.36 each on average; N2's p orbital along the axis of Vzz holds 1.36 electrons, and the two across it 1.36 each on average. These counts move charge from anions to cations, so they compare only between sites with like neighbours, and to about 0.03 electron. In our tests an imbalance of under 0.2 electron followed the gradient poorly.", "At La1 and La2, a coarser mesh of k-points may change the gradient by up to a quarter, or by 0.04 × 10²¹ V/m² where it is small.", "The remaining notes are on the crystal's structure and ground state.", "The magnetic order is undecided, since an order that lay near or below parallel spins in rougher runs has no final run on this structure.", "A distortion to a lower symmetry shifts atoms by up to 0.02 Å, which is averaged out in the structure that is given."]}, "run_times": {"this_property": ["r²SCAN single point with electric field gradients, 2 runs (24 atoms, spin-polarised): 13 min (240 k-points) and 34 min (500 k-points) on 16 vCPUs (Intel Xeon).", "r²SCAN single point (24 atoms, 256 k-points, spin-polarised): 13 min on 16 vCPUs (Intel Xeon).", "Together these used 16 vCPU-hours."]}}